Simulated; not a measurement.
{"formula": "Ba5Pt2In", "space_group": "Immm", "property": "plasma frequency and Fermi velocity", "method": {"name": "r²SCAN", "program": "The DFT code and BoltzTraP2 26.3.1", "known_error": "In our tests on 28 metals, its plasma frequencies missed the measured ones by 13% in the median and were mostly too high, most of all in the magnets Fe and FeSn, at 1.7 and 2.6 times the measured."}, "notes": ["BoltzTraP2 interpolated the bands from 766 irreducible k-points. The sums over the Fermi surface are at 300 K, without spin–orbit coupling. The plasma frequency is Drude's, unscreened. All electrons are taken to have one mean free path λ, which isn't calculated. Correlations that make electrons heavier are left out."], "values": {"plasma_frequency_eV": 2.44, "rms_fermi_velocity_1e5_m_per_s": 3.29, "resistivity_times_mean_free_path_1e-16_ohm_m2": 28.8, "lowest_plasma_frequency_eV": 2.23, "highest_plasma_frequency_eV": 2.78, "resistivity_times_mean_free_path_along_best_axis_1e-16_ohm_m2": 22.6, "resistivity_times_mean_free_path_along_worst_axis_1e-16_ohm_m2": 34.6}, "structure": {"cell": {"a": 4.66, "b": 8.098, "c": 16.693}, "sites": [["Ba", "2a", 0, 0, 0], ["Ba", "8l", 0, 0.2353, 0.3488], ["Pt", "4i", 0, 0, 0.1896], ["In", "2d", 0.5, 0, 0.5]], "relaxed_in": "r²SCAN", "starting_structure": "a calculated one from the Alexandria database"}, "ground_state": {"method": "r²SCAN", "program": "dft", "energy_above_hull_meV_per_atom": 80, "magnetic_order": "none"}, "notes_on_the_results": {"notes": ["The plasma frequency is 2.78 eV along a, 2.27 along b and 2.23 along c, with a root mean square of 2.44. On their own k-mesh, these sums have 0.83 states per eV and atom at the Fermi level.", "The resistivity times λ is 22.6 × 10⁻¹⁶ Ω m² along a, 32.4 along b and 34.6 along c, with a harmonic mean of 28.8.", "The remaining notes are on the crystal's structure and ground state.", "Another structure of this formula, one built by analogy with a form of Ba₅InSi₂, in space group I4/mcm, lies 62 meV per atom below the crystal."]}, "run_times": {"this_property": ["r²SCAN single point with band energies (8 atoms, 135 k-points, bands at 51 k-points): 26 s on 4 vCPUs (Intel Xeon).", "r²SCAN single point with band energies, 6 runs (8 atoms, 135 k-points): from 9 s (bands at 112 k-points) to 28 s (bands at 766 k-points) on 16 vCPUs (Intel Xeon), summing to 1.7 min.", "BoltzTraP2, band interpolation and Boltzmann transport, 4 runs (8 atoms): from 2 s (5 bands, 51 irreducible k-points) to 4 s (6 bands, 766 irreducible k-points) on 4 vCPUs (AMD EPYC), summing to 10 s.", "Together these used 30 vCPU-minutes."]}}